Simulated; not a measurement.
{"formula": "K3FeS3", "space_group": "P2_1/c", "property": "altermagnetism and spin splitting", "method": {"name": "r²SCAN+rVV10", "program": "dft", "known_error": "Its classing of a given order agreed with a second analysis for all 137 antiferromagnets in our tests, so it is as sure as the calculated order and structure."}, "notes": ["The remaining notes are on the crystal's structure and ground state.", "Without a U, the gap in r²SCAN+rVV10 of a compound with moments on an open d shell can be several times too narrow.", "r²SCAN+rVV10 can choose the wrong magnetic order, or give one to a crystal that really has none."], "values": {"is_altermagnet": false, "largest_spin_moment_within_a_sphere_μB": 3.48, "best_other_order_less_best_altermagnet_meV_per_magnetic_atom": -233}, "structure": {"cell": {"a": 7.672, "b": 12.327, "c": 9.96, "beta": 127.49}, "sites": [["K", "4e", 0.1132, 0.133, 0.479], ["K", "4e", 0.1463, 0.0763, 0.8925], ["K", "4e", 0.3747, 0.6871, 0.5793], ["Fe", "4e", 0.4385, 0.0565, 0.3465], ["S", "4e", 0.1447, 0.1671, 0.1891], ["S", "4e", 0.352, 0.6132, 0.8776], ["S", "4e", 0.374, 0.5496, 0.2589]], "relaxed_in": "r²SCAN+rVV10", "starting_structure": "a calculated one from the Materials Project"}, "ground_state": {"method": "r²SCAN+rVV10", "program": "dft", "energy_above_hull_meV_per_atom": 0, "magnetic_order": "antiferromagnetic"}, "notes_on_the_results": {"notes": ["In the calculated order, spins are opposed in all of the Fe–Fe pairs at 2.94 Å. The real crystal's pattern can be another.", "It isn't an altermagnet, since a translation takes one spin's atoms to the other's, which makes the two spins' bands the same at every k-point. Of the orders that were searched, the best altermagnet lies 233 meV per Fe higher. That compares the best order of each sort on the structure and k-points of the search's rougher runs, and so leaves out what each gains by relaxing."]}}